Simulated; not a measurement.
{"formula": "C32H34", "space_group": "P-1", "property": "refractive index and optical absorption", "method": {"name": "r²SCAN+rVV10 by independent particles, moved to HSE06's gap, without excitons, local fields, phonons or spin–orbit coupling", "program": "dft", "known_error": "In our tests on three crystals of molecules or rare-gas atoms the refractive index was 6 to 9% too high, partly because their relaxed cells are denser than the measured ones."}, "notes": ["Local fields, which are strong in a molecule or a molecular ion, would lower the index most along its bonds, and can halve the birefringence.", "The onsets rest on HSE06's gap, which is too narrow in such crystals, and leave out excitons, which lower a real edge and so take back much of that error, or reverse it. In our two tests, that gap lay 0.3 and 0.4 eV above the measured edge of absorption.", "Coordinates of k are in the reciprocal axes of the conventional cell.", "The remaining notes are on the crystal's structure and ground state.", "In a crystal of molecules, the gap in r²SCAN+rVV10 was typically 35 to 45% narrower than by G₀W₀ in our tests."], "structure": {"cell": {"a": 6.036, "b": 8.764, "c": 10.576, "alpha": 97.09, "beta": 97.24, "gamma": 97.69}, "sites": [["C", "2i", 0.019, 0.0597, 0.2657], ["C", "2i", 0.0461, 0.9163, 0.304], ["C", "2i", 0.093, 0.5972, 0.6175], ["C", "2i", 0.0922, 0.6624, 0.8623], ["C", "2i", 0.1171, 0.1617, 0.6357], ["C", "2i", 0.1324, 0.4736, 0.4048], ["C", "2i", 0.1708, 0.8714, 0.7124], ["C", "2i", 0.1626, 0.5012, 0.8704], ["C", "2i", 0.1907, 0.7073, 0.7407], ["C", "2i", 0.2234, 0.5688, 0.5196], ["C", "2i", 0.2406, 0.7784, 0.9708], ["C", "2i", 0.3103, 0.0966, 0.6171], ["C", "2i", 0.3364, 0.953, 0.6549], ["C", "2i", 0.3979, 0.517, 0.8243], ["C", "2i", 0.4338, 0.6855, 0.7961], ["C", "2i", 0.4762, 0.7955, 0.9246], ["H", "2i", 0.0885, 0.3362, 0.1385], ["H", "2i", 0.0438, 0.4092, 0.8083], ["H", "2i", 0.0937, 0.2717, 0.6032], ["H", "2i", 0.1477, 0.1186, 0.2183], ["H", "2i", 0.1965, 0.866, 0.2874], ["H", "2i", 0.1692, 0.473, 0.9682], ["H", "2i", 0.1779, 0.8899, 0.9819], ["H", "2i", 0.2392, 0.456, 0.3308], ["H", "2i", 0.2431, 0.7343, 0.0631], ["H", "2i", 0.3993, 0.6218, 0.5324], ["H", "2i", 0.3965, 0.4341, 0.7381], ["H", "2i", 0.4411, 0.1571, 0.572], ["H", "2i", 0.3921, 0.2362, 0.0069], ["H", "2i", 0.4876, 0.9038, 0.6383], ["H", "2i", 0.4385, 0.2914, 0.2661], ["H", "2i", 0.4702, 0.0848, 0.0903], ["H", "2i", 0.4684, 0.5039, 0.1032]], "relaxed_in": "r²SCAN+rVV10", "starting_structure": "a measured one from the Crystallography Open Database"}, "values": {"refractive_index_at_long_wavelengths": 1.76, "electronic_permittivity": 3.09, "refractive_index_at_589_nm": 1.8, "refractive_index_at_589_nm_by_polarisation": {"at 31° from c": 1.71, "at 7° from b": 1.82, "at 26° from a": 1.85}, "birefringence_at_long_wavelengths": 0.133, "birefringence_at_589_nm": 0.146, "abbe_number": 28, "onset_of_direct_absorption_at_1_per_μm_eV": 4.83, "onset_above_band_gap_eV": 0.01, "onset_of_direct_absorption_at_10_per_μm_eV": 4.83, "direct_absorption_at_589_nm_per_μm": 0, "efficiency_of_an_ideal_solar_cell_0.5_μm_thick_by_direct_absorption_percent": 0.0}, "ground_state": {"method": "r²SCAN+rVV10", "program": "dft", "energy_above_hull_meV_per_atom": 123, "magnetic_order": "none"}, "notes_on_the_results": {"notes": ["Every transition is moved up by 0.73 eV, which makes the least direct gap 4.83 eV, as in HSE06. That is also its band gap, to within 0.02 eV.", "The transition across r²SCAN+rVV10's least direct gap, at a point near k = (−0.37, 0.49, 0.13), is allowed: its Kane energy 2|p|²/m is 1.56 eV, as a mean over polarisations.", "Some polarisation reaches 1 per μm at 4.83 eV, and at 5.19 eV all of them do, a spread of 0.37 eV. The first polarisation lies at 26° from b and the last at 30° from c, 86° apart.", "Up to 12 eV, the mean ε₂, smoothed by 0.1 eV, has peaks of 2.3 at 4.9 eV and 8.2 at 5.9 eV.", "The remaining notes are on the crystal's structure and ground state.", "Its volume ends 7% smaller than in the measured structure from which it began. The calculation leaves out thermal and zero-point expansion."]}, "run_times": {"this_property": ["HSE06 single point with band energies (66 atoms, 12 k-points, bands at 9 k-points): 41 s on 16 vCPUs (Intel Xeon).", "r²SCAN+rVV10 single point with independent-particle optics (66 atoms, 40 k-points, 225 bands, k·p interpolation between the k-points): 57 s on 16 vCPUs (AMD EPYC).", "r²SCAN+rVV10 single point with independent-particle optics (66 atoms, 40 k-points, 1 k-point for the optics, 94 empty bands): 29 s on 16 vCPUs (AMD EPYC).", "Together these used 34 vCPU-minutes."]}}